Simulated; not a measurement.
{"formula": "MgPt2", "space_group": "Cmcm", "property": "electric field gradients and quadrupole couplings", "method": {"name": "r²SCAN", "program": "dft", "known_error": "These runs use's own PAW data, which differ from the ground state's."}, "notes": ["The gradients are for atoms at rest. Vzz is the tensor's principal value of largest size. A coupling is the size of eQVzz/h, for the isotope's tabulated quadrupole moment Q (Stone, IAEA, INDC(NDS)-0833, 2021). A site's number counts its element's sites in the structure's order.", "Spin–orbit coupling is left out, which can move the gradients at and beside Pt. In our tests it moved some heavy elements' by next to nothing, and Bi's in Bi₂Se₃ by over half."], "caution": "Some of these results are doubtful; see the notes after them.", "structure": {"cell": {"a": 3.903, "b": 12.015, "c": 3.951}, "sites": [["Mg", "4c", 0, 0.0893, 0.25], ["Pt", "4c", 0, 0.4185, 0.25], ["Pt", "4c", 0, 0.7437, 0.25]], "relaxed_in": "r²SCAN", "starting_structure": "a calculated one from the Alexandria database"}, "values": {"sites": {"Mg": {"Vzz_1e21_V_per_m2": -0.76, "asymmetry": 0.76, "isotope": "25Mg", "quadrupole_coupling_size_MHz": 3.64, "highest_NQR_line_MHz": 1.0}, "Pt1": {"Vzz_1e21_V_per_m2": 9.04, "asymmetry": 0.75, "Vzz_axis": "along a"}, "Pt2": {"Vzz_1e21_V_per_m2": 11.6, "asymmetry": 0.06, "Vzz_axis": "along b"}}}, "ground_state": {"method": "r²SCAN", "program": "dft", "energy_above_hull_meV_per_atom": 52, "magnetic_order": "none"}, "notes_on_the_results": {"notes": ["By Löwdin's projections in the DFT code, Pt1's d orbitals hold 9.24 electrons, and dxy + dx²−y² − (dxz + dyz)/2 − dz² is −0.17, with z along the axis of Vzz; Pt2's d orbitals hold 9.18 electrons, and dxy + dx²−y² − (dxz + dyz)/2 − dz² is −0.07, with z along the axis of Vzz. These counts move charge from anions to cations, so they compare only between sites with like neighbours, and to about 0.03 electron. A positive imbalance makes Vzz more positive, but uneven p orbitals, which aren't counted, often outweigh it.", "The gradient at Pt1 and Pt2 is what is left of large parts that cancel.", "At Mg, a coarser mesh of k-points may change the gradient by up to a quarter, or by 0.04 × 10²¹ V/m² where it is small.", "We haven't compared a gradient at Pt1 and Pt2 with measurement, so the known error doesn't cover it.", "The remaining notes are on the crystal's structure and ground state.", "Another structure of this formula, one from Alexandria in space group I4_1/amd, lies 52 meV per atom below the crystal."]}, "run_times": {"this_property": ["r²SCAN single point with electric field gradients (6 atoms, 4,200 k-points): 98 s on 4 vCPUs (Intel Xeon).", "r²SCAN single point with electric field gradients on a coarser k-mesh as a check (6 atoms, 2,112 k-points): 62 s on 4 vCPUs (Intel Xeon).", "r²SCAN single point (6 atoms, 972 k-points): 39 s on 4 vCPUs (Intel Xeon).", "Together these used 13 vCPU-minutes."]}}